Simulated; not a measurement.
{"formula": "Ba2LaUO6", "space_group": "I4/m", "property": "refractive index and optical absorption", "method": {"name": "r²SCAN+U by independent particles, moved to HSE06's gap, without excitons, local fields, phonons or spin–orbit coupling", "program": "dft", "known_error": "We have no test on magnets, and in our tests on 54 other crystals with direct gaps over 1.2 eV, it missed the refractive index measured below the gap by 3% on average."}, "notes": ["Spin–orbit coupling, which is left out, splits a partly filled f shell, and may change the gap and this spectrum markedly.", "The onsets share the error of HSE06's gap. We have no test on such magnets, and in our tests on four magnetic dioxides of actinides HSE06 missed the measured gap by 0.3 eV on average.", "The remaining notes are on the crystal's structure and ground state.", "The ground state's moments on uranium are the spins alone, without the orbital moments that spin–orbit coupling brings. The real moments on uranium, and their order, may be quite different, or they may vanish.", "In our tests on UO₂, CeO₂ and CeF₃, the gap in r²SCAN+U was about 1 to 3 eV too narrow (against the measured gaps in Chen and Kaltsoyannis, J. Phys. Chem. C 126, 11426, 2022; Lukens et al., Chemical Science, 2023; and Itoh et al., Journal of Luminescence, 2009).", "With spin–orbit coupling a gap in r²SCAN+U is usually too narrow, so it needn't be nearer the real one than the gap without.", "r²SCAN+U can choose the wrong magnetic order, or give one to a crystal that really has none."], "caution": "The crystal's structure or ground state is in some doubt; see the notes after the results.", "structure": {"cell": {"a": 6.241, "c": 9.056}, "sites": [["Ba", "4d", 0, 0.5, 0.25], ["La", "2a", 0, 0, 0], ["U", "2b", 0, 0, 0.5], ["O", "4e", 0, 0, 0.2619], ["O", "8h", 0.1978, 0.331, 0]], "relaxed_in": "r²SCAN+U (U = 1 eV on uranium)", "starting_structure": "a calculated one from the Alexandria database"}, "values": {"refractive_index_at_long_wavelengths": 1.99, "electronic_permittivity": 3.94, "refractive_index_at_589_nm": 2.02, "refractive_index_at_589_nm_by_polarisation": {"across c": 2.01, "along c": 2.05}, "birefringence_at_long_wavelengths": 0.036, "birefringence_at_589_nm": 0.038, "abbe_number": 37, "onset_of_direct_absorption_at_1_per_μm_eV": 5.36, "onset_above_band_gap_eV": 1.42, "onset_of_direct_absorption_at_10_per_μm_eV": 5.75, "direct_absorption_at_589_nm_per_μm": 0, "efficiency_of_an_ideal_solar_cell_0.5_μm_thick_by_direct_absorption_percent": 0.0}, "ground_state": {"method": "r²SCAN+U", "program": "dft", "energy_above_hull_meV_per_atom": 8, "magnetic_order": "antiferromagnetic", "kind_of_order_is_decided_in_this_method": false}, "notes_on_the_results": {"notes": ["Every transition is moved up by 1.18 eV, which makes the least direct gap 3.94 eV, as in HSE06. That is also its band gap, to within 0.02 eV.", "The transition across r²SCAN+U's least direct gap is forbidden or nearly so: its Kane energy 2|p|²/m is under 0.01 eV. The first transition at that point whose mean Kane energy is 1 eV or more lies 2.22 eV higher.", "Direct absorption that is under 1 per μm, but can still matter in a thick piece, begins at the least direct gap of 3.94 eV.", "Some polarisation reaches 1 per μm at 5.29 eV, and at 5.48 eV all of them do, a spread of 0.19 eV. By axis, it is first reached at 5.30 eV across c and 5.48 eV along c.", "Up to 11 eV, the mean ε₂, smoothed by 0.1 eV, has peaks of 3.7 at 6.2 eV and 8.1 at 8.3 eV.", "In a magnet one shift for all transitions is crude, and those within an ion's own shell, which colour many such crystals, are missing. With uranium, spin–orbit coupling could lower the edge by anything from almost nothing to about 1.2 eV, and no value from this spectrum is corrected for that. If p, d or f levels of uranium form a band edge, spin–orbit coupling mixes them, which can brighten a weak or forbidden transition, though not one that parity forbids, and can shrink the spread between polarisations. r²SCAN+U misplaces the f levels of La and uranium, so the transitions from or to them are unreliable.", "The remaining notes are on the crystal's structure and ground state.", "The crystal lies 8 meV per atom above another structure of this formula, one built by analogy with a form of Ba₂PrNbO₆, in space group R-3.", "The magnetic order is undecided, since the lowest states are too close to rank with confidence.", "The gap depends on the order: in r²SCAN+U and on the same k-points, another state, with a net moment of 1.0 μB per formula unit, has a gap that is 0.07 eV narrower."]}, "run_times": {"this_property": ["HSE06 single point with band energies, 2 runs (20 atoms, 24 k-points, bands at 5 k-points, spin-polarised): 8.0 to 8.5 min each on 16 vCPUs (AMD EPYC).", "PBEsol+U single point, 2 runs (20 atoms, 12 k-points, spin-polarised): 13 to 17 s each on 4 vCPUs (AMD EPYC).", "PBEsol+U search for the lowest filling of the orbitals (20 atoms, 12 k-points, spin-polarised, light settings): 38 s on 4 vCPUs (AMD EPYC).", "r²SCAN+U single point with independent-particle optics, 2 runs (20 atoms, 108 k-points, spin-polarised): 50 s (1 k-point for the optics, 103 empty bands) and 33 min (139 empty bands, k·p interpolation between the k-points) on 16 vCPUs (AMD EPYC).", "Together these used 13 vCPU-hours."]}}